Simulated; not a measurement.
{"film": "amorphous In–Ga–Zn oxide (In:Ga:Zn = 3:1:1)", "defect": "one added H", "series": "Added H atoms in amorphous In–Ga–Zn oxide (In:Ga:Zn = 3:1:1), from site to site", "method": "Plane-wave PAW DFT in our DFT code, at the one k-point (¼, ¼, ¼) and at the film's own fixed lattice. r²SCAN found the structures, with the middle of a smooth cutoff at 330 eV in the searches and then at 540 eV. HSE06, DD-PBE0 and HISS are single points at those structures, at 510 eV. DD-PBE0 has 1/ε∞ = 0.26 of exact exchange, by the film's calculated ε∞, and HISS is a double range-separated hybrid. An even number of electrons was relaxed without spin, and then tested for a lower magnetic state in r²SCAN, but in the hybrids only at saddles with a narrow gap. \"HSE06, relaxed\" is no single point, but has each structure converged again in HSE06. At each charge DFT relaxed starting structures about the site, and for a full shell that stayed there a learned potential proposed more. The lowest form at the site was taken, which needn't be the lowest in the cell. Where hops were searched, it then settled, step by step, into any lower minimum that it reaches with its electrons kept, either over less than 0.2 eV or, if that minimum is no hop away, by a way no higher than its lowest hop. Values are for the settled form unless they say otherwise. H was searched throughout one sphere, of radius 3.5 Å about an O, so its forms lie at different places. At +1 it's a hydroxyl. At −1 it was searched as H⁻ on metal, and separately as a hydroxyl beside two electrons that metals trap within 4.2 Å of the H, and a level takes the lower of those in each method unless it says otherwise. That second search mostly began by drawing two metals together as the O between them made way. It had no learned potential, hops or settling, so how fast its form arises is unknown, and charge 0 wasn't started from it. A formation energy has the Fermi level at the conduction edge, counts O from ½O₂ and H from ½H₂ at rest, and has Kumagai and Oba's correction for a charge's images. A level (q/q′) is the Fermi level at which those charges tie. Levels are counted from the same method's conduction edge in the perfect cell, with its atoms at rest, so a negative one is in the gap and a positive one in the band. That edge is at Γ, from a 2×2×2 mesh. Electrons that spread over more than a quarter of the atoms are the band's, and give no value. Atoms' shares and charges, lengths and harmonic wavenumbers are r²SCAN's. A free energy adds the ideal gas and three modes for each atom that comes or goes, and no other change in the film's vibrations or edges. To see whether the glass itself had relaxed, each full shell's form was undone, with any missing O put back in the best of up to 25 holes. A form one hop away wasn't, and may include such a gain. It's the end of one of the lowest few hops, and others may end lower. In, Ga and Zn count as bonded to O within 2.65, 2.35 and 2.5 Å, and to H within 2.45, 2.2 and 2.25. A bond to O is broken or made if it passes that by 0.15 Å on both sides. Coordinates are in Å from the O, the vacant site, the H or the middle of two H.", "film's_making": "The film is modelled by 8 cubic, periodic and stoichiometric cells of 168 atoms, with no surface and no hydrogen of their own. A learned potential cooled each from a melt, at 10 K/ps from 1,900 to 700 K, at no pressure. r²SCAN relaxed the cells to zero pressure, though a cube keeps a shear stress of about 1 GPa, and aged them: it put a vacancy (neutral, and +2) or a proton at each O, or a hydride beside each metal atom, relaxed, undid that and relaxed again, and kept any form that was over 0.04 eV lower with no O–O or metal–metal bond. A wider search can still find lower ones. A sputtered or ALD film isn't made so, and its structure may differ.", "known_errors": "At 34 sites r²SCAN's search was repeated with twice the effort and another seed. Of their 60 forms, 49 kept their energy within 0.05 eV. Seven came out lower, by up to 0.4 eV (about 30% of r²SCAN's gap), and four higher, by up to 0.75. Forms in five compositions were relaxed again in cells eight times as large, in r²SCAN at the lower cutoff and with no new search. Some bare vacancies then gave their electrons to the band, and fell by 0.4 to 1.5 eV (30% of r²SCAN's gap or more), so the small cell can hold forms that a film wouldn't. They were all three neutral ones whose filled level lay within 0.3 eV of the conduction edge, three of 13 from there to 0.7, and seven of nine at +1 within 0.6, but none of 13 deeper forms. With electrons kept at the defect, 39 levels moved by 0.05 eV (root mean square; 4% of that gap), and 81 formation energies by 0.06, but 20 others, in which more than five atoms move over 0.5 Å, by 0.18 (15%). At the same structures, 16 r²SCAN levels differed in VASP by 0.04 eV, and 40 formation energies by 0.07 (root mean squares; 3 and 5% of the gap). From each method's conduction edge, 29 levels lay on average 0.57 eV higher in r²SCAN than in the RPA with G₀W₀'s edge, and 0.40 higher in HSE06 (19 and 14% of G₀W₀'s gap). DD-PBE0's and HISS's differed from the RPA's by 2 and 5% of it (root mean squares), though their gaps are 17% wider. Those tests were made before the hydroxyl was searched at −1. With about twice the starts its energy stayed within 0.05 eV at 17 of 24 sites, fell at six, by up to 0.3 eV (about 25% of r²SCAN's gap), and rose at one, by 0.4. A site then also starts from the whole cell's other minima, which lowered about one in eight, by a median of 0.3 eV and up to 1.2. Others may be missed by as much. In cells eight times as large, 20 forms with two electrons trapped beside one H were relaxed again too. Five of the nine whose filled level lay over r²SCAN's conduction edge or within 0.3 eV of it gave them to the band, but none of 11 deeper ones. With their electrons kept, their levels moved by 0.05 eV (root mean square; 3% of r²SCAN's gap). With the hydroxyl, 13 r²SCAN levels differed in VASP by 0.02 eV (2% of the gap), and 11 lay on average 0.57 eV over the RPA's, HSE06's 0.36 over, DD-PBE0's 0.04 under and HISS's 0.06 over (19, 12, 1 and 2% of G₀W₀'s gap). The correction for images puts its whole charge at the H, which by a model of two point charges lowers its level by about 0.02 eV.", "lab_check": "We found no measured thermodynamic level or formation energy of this defect in an amorphous film, so those and their trends with composition are unchecked. r²SCAN and HSE06 make H a shallow donor in crystalline ZnO, In₂O₃ and β-Ga₂O₃, as H or muonium is observed to be, while DD-PBE0 and HISS put its (+1/−1) level 0.3 eV under β-Ga₂O₃'s conduction edge. In dense amorphous InGaZnO₄ each method makes the lowest H⁺ stabler than the lowest H⁻ up to the conduction edge, in all eight cells, and in HSE06 no neutral atom was stable at any of 58 sites, as measured carriers and muons imply. A hydroxyl beside two trapped electrons, which was searched after that check, is stabler than the cell's lowest H⁺ at the edge in one of them in DD-PBE0 and HISS, and in none in r²SCAN or HSE06. With no bar set, H⁻'s filled level there (at the 50 or so sites where it stood out from the valence band) was on average 27% shallower in HSE06 than a measured state that grows with H but may be OH's, and 3 to 6% deeper in HISS and DD-PBE0. Five of hydrogen's harmonic wavenumbers in crystalline ZnO and In₂O₃ were 5.3% from measured ones in r²SCAN (root mean square, with the stretches' anharmonicity taken out), which just misses our bar of 5%. HSE06's gap of amorphous InGaZnO₄ is 21% under measured ones, and DD-PBE0's and HISS's are 8 to 9% over.", "cell": {"atoms": "In42 Ga14 Zn14 O98", "side_Å": 12.91, "film's_density_g/cm³": 6.27}, "site": "cell 7, site 124, an O that was chosen at random, apart from its cell's others", "cell's_gap_eV": {"r²SCAN": 1.14, "HSE06": 2.19, "DD-PBE0": 2.97, "HISS": 3.07, "HSE06, relaxed": 2.24}, "calculated_static_permittivity_in_the_correction": 13.9, "charges": [{"charge": "+1", "starting_structures": "58, of which 14 went to another place or bonding", "hydrogen_is": "a hydroxyl", "hydrogen": [{"nearest_O_Å": 0.984, "next_O_Å": 1.93, "between_those_O_Å": 2.85, "nearest_O's_metals": "Ga at 1.92 Å (6 O), Zn at 2.03 Å (5 O), In at 2.59 Å (6 O)", "Bader_charge_e": 0.61}], "from_the_chosen_site_Å": 4.36, "film's_change": {"furthest_move": "O by 0.84 Å", "move_over_0.5_Å": "2 O and 1 In", "bonds_broken": "2 In–O", "bonds_made": "1 In–O and 1 Ga–O"}, "atoms_within_3.5_Å_xyz": "H 0.00 0.00 0.00; O -0.44 -0.67 0.58; O 0.30 1.78 -0.70; Ga 0.64 -2.26 0.50; Zn -2.19 0.27 0.96; O 1.56 -1.83 -1.15; Zn 0.50 2.32 1.25; O -0.89 1.39 2.28; O 1.85 -1.32 1.82; In 0.49 -0.06 2.92; In -1.61 2.43 -1.42; O -3.16 -1.15 -0.22; O -0.82 -3.27 -0.65; O 2.00 1.44 2.44; Zn -2.18 -2.15 -1.63", "H's_wavenumbers_cm⁻¹": [3386, 1101, 776], "formation_energy_eV": {"r²SCAN": -1.29, "HSE06": -1.19, "DD-PBE0": -0.86, "HISS": -0.84, "HSE06, relaxed": -1.15}, "of_which_the_images'_correction_in_r²SCAN_eV": 0.12}, {"charge": "0", "searched_without": "any start from the hydroxyl beside trapped electrons, which with one electron may be a form too, and the lowest", "starting_structures": "2, of which 1 trapped their charge elsewhere in the film and 1 gave electrons to the conduction band", "no_form": "r²SCAN found none here, and the hybrids weren't tried."}, {"charge": "−1", "searched_as": "H⁻ on metal", "starting_structures": "45, of which 9 went to another place or bonding and 13 gave electrons to the conduction band", "hydrogen_is": "H on metal", "hydrogen": [{"nearest_O_Å": 2.472, "its_metals": "Zn at 1.63 Å (3 O), Ga at 1.79 Å (4 O)", "Bader_charge_e": -0.44}], "from_the_chosen_site_Å": 3.03, "film's_change": {"furthest_move": "O by 1.33 Å", "move_over_0.5_Å": "2 O and 1 Zn", "bonds_broken": "1 In–O and 2 Zn–O", "bonds_made": "1 In–O and 2 Ga–O"}, "atoms_within_3.5_Å_xyz": "H 0.00 0.00 0.00; Zn 0.65 0.94 -1.17; Ga 0.67 -0.35 1.63; O 0.12 1.43 2.01; O 0.44 -2.22 1.05; O 1.82 -1.26 -1.66; O -0.27 2.73 -1.00; O -2.51 -1.51 0.01; O 2.60 -0.21 1.49; In -1.10 2.70 0.92; O 2.65 1.38 -0.97; O 0.16 0.71 -3.07; O -2.68 1.69 -0.35; In -3.01 -0.14 -1.42; In -1.16 -3.14 0.08", "H's_wavenumbers_cm⁻¹": [1568, 922, 727], "highest_filled_Kohn–Sham_level_with_over_8%_on_H,_where_near_or_over_the_valence_edge_eV": {"HSE06": -1.92, "DD-PBE0": -2.7, "HISS": -2.76, "HSE06, relaxed": -2.01}, "formation_energy_eV": {"r²SCAN": 1.53, "HSE06": 1.47, "DD-PBE0": 1.13, "HISS": 1.14, "HSE06, relaxed": 1.43}, "of_which_the_images'_correction_in_r²SCAN_eV": 0.09, "to_add_for_a_free_energy_eV": {"for its H, against 0.05 bar of H₂": {"100 °C": 0.32}}}, {"charge": "−1", "searched_as": "a hydroxyl beside two trapped electrons", "starting_structures": "93, of which 65 gave electrons to the conduction band, 16 went to another place or bonding and 5 trapped their charge elsewhere in the film", "hydrogen_is": "a hydroxyl", "hydrogen": [{"nearest_O_Å": 0.975, "next_O_Å": 2.01, "between_those_O_Å": 2.85, "nearest_O's_metals": "In at 2.10 Å (5 O), Zn at 2.24 Å (4 O), In at 2.28 Å (6 O)", "Bader_charge_e": 0.59}], "trapped_electrons": {"of_the_highest_filled_level": "Zn with 4 O has 16% (and gains 0.33 e), In with 4 O has 14% (and gains 0.51 e)", "closest_of_those_metals": "Zn–In at 2.58 Å, against 3.02 in the perfect film"}, "from_the_chosen_site_Å": 3.36, "film's_change": {"furthest_move": "O by 1.39 Å", "move_over_0.5_Å": "2 O and 1 In", "bonds_broken": "3 In–O and 1 Zn–O", "bonds_made": "2 In–O"}, "atoms_within_3.5_Å_xyz": "H 0.00 0.00 0.00; O -0.37 0.88 0.21; O -0.46 -1.82 -0.70; O 2.33 0.40 0.06; Ga -1.54 -1.85 0.82; O -0.61 -1.15 2.21; In 1.22 2.24 0.31; In -1.39 -0.65 -2.18; O -2.62 -0.26 0.76; Zn -2.39 1.20 -0.69; In -1.30 0.95 2.29; Ga 2.91 -1.12 0.86; Zn 2.64 0.48 -1.86; O 1.56 2.28 -1.77; O -0.54 2.93 1.63", "H's_wavenumbers_cm⁻¹": [3546, 933, 842], "trapped_electrons'_Kohn–Sham_level_eV": {"r²SCAN": 0.38, "HSE06": 0.09, "DD-PBE0": -0.55, "HISS": -0.15, "HSE06, relaxed": -0.35}, "formation_energy_eV": {"r²SCAN": 1.64, "HSE06": 1.56, "DD-PBE0": 1.27, "HISS": 1.49, "HSE06, relaxed": 1.47}, "of_which_the_images'_correction_in_r²SCAN_eV": 0.08, "to_add_for_a_free_energy_eV": {"for its H, against 0.05 bar of H₂": {"100 °C": 0.45}}, "relaxed_at_+1,_in_r²SCAN_at_the_lower_cutoff": {"over_the_form_given_at_+1_eV": 1.01, "film's_furthest_atom_from_its_first_place_Å": 0.64}}], "level_(+1/−1)_from_the_conduction_edge_eV": {"r²SCAN": 1.41, "HSE06": 1.33, "DD-PBE0": 0.99, "HISS": 0.99, "HSE06, relaxed": 1.29}, "that_level_with_each_form_at_−1_eV": {"searched as H⁻ on metal": {"r²SCAN": 1.41, "HSE06": 1.33, "DD-PBE0": 0.99, "HISS": 0.99, "HSE06, relaxed": 1.29}, "searched as a hydroxyl beside two trapped electrons": {"r²SCAN": 1.47, "HSE06": 1.37, "DD-PBE0": 1.06, "HISS": 1.16, "HSE06, relaxed": 1.31}}, "stable_charge_at_the_conduction_edge,_before_any_hop": {"r²SCAN": "+1", "HSE06": "+1", "DD-PBE0": "+1", "HISS": "+1", "HSE06, relaxed": "+1"}, "those_methods_agree_on_it": true, "notes": ["At charge +1, it settled outside the places or the bonding that were searched, and the values are for where it went.", "In the second form at −1, in r²SCAN, HSE06 and HISS, the highest filled level lies over the conduction edge or within 0.3 eV of it, so in a larger cell the band may take its electrons.", "In the second form at −1, a start whose charge was trapped further off, and so doesn't count as this defect's, lay 1.2 eV lower in the search."], "note_on_the_runs": "A run of rough relaxations has up to four, with the time of all and the steps of the longest.", "run_times": ["rough r²SCAN relaxations of a search, in our DFT code, 34 runs (168 to 169 atoms): 50 to 685 s each on 8 vCPUs (AMD EPYC, Intel Xeon).", "relaxations with a learned potential, and not DFT, 2 runs (169 atoms): 9 to 10 s each on one shared H100.", "r²SCAN relaxation and single point, in our DFT code, 4 runs (168 to 169 atoms): 232 to 280 s each on 8 vCPUs (AMD EPYC).", "single points in HSE06, DD-PBE0, HISS, with the search for lower states, in our DFT code, 3 runs (168 to 169 atoms): 38 to 55 s each on one H200.", "HSE06 relaxation and single point, in our DFT code, 3 runs (168 to 169 atoms): 26 to 36 s each on one H200.", "r²SCAN force constants by finite differences, in our DFT code, 3 runs (169 atoms): 231 to 473 s each on 8 vCPUs (AMD EPYC).", "the molecule H₂ in each method, in our DFT code (2 atoms): 46 s on one H200.", "rough r²SCAN relaxations of a search, in our DFT code, 26 runs (168 to 169 atoms): 116 to 2,239 s each on 4 vCPUs (AMD EPYC, Intel Xeon).", "single points in HSE06, DD-PBE0, HISS, with the search for lower states, in our DFT code (169 atoms): 771 s on 16 vCPUs (AMD EPYC).", "HSE06 relaxation and single point, in our DFT code (169 atoms): 948 s on 16 vCPUs (Intel Xeon).", "r²SCAN relaxation and single point, in our DFT code (168 atoms): 13 s on one H200.", "single points in r²SCAN, HSE06, DD-PBE0, HISS, with the search for lower states, in our DFT code (168 atoms): 127 s on one H200.", "single points in HSE06, with the search for lower states, in our DFT code (168 atoms): 43 s on one H200."]}